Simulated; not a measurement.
{"material": "C2/m CuAl(10-1) on Fm-3m Ir(111)", "family": "joints between two conductors", "design": {"substrate": "Ir", "film": "CuAl", "fit": 1}, "method": "One abrupt interface between two stoichiometric slabs in vacuum, at 0 K, with the film strained to the substrate. Indices are on the axes of each space group's standard setting. Each crystal was relaxed beforehand in r²SCAN+rVV10 in VASP. The learned potential PET-MAD ranked its faces and endings, and with D3 chose the arrangement, and but for magnetic metals and some other magnets set the film's thinning and inner displacements and each slab's far face, which DFT holds as they are. r²SCAN+rVV10 in our DFT code (PAW, 480 eV, dipole correction) relaxed up to 6 Å on each side of the interface, and the same atoms of each slab alone, for up to three pairs of endings. The values are those of the pair with the highest work of separation less the cost of its two cuts, which is the potential's less what the bare slabs gain in DFT.", "check_against_measurements": {"summary": "The works were compared with published values for 30 pairs. The 6 pairs of solid elements, whose values rest on estimated surface energies, were 0.27 J/m² off (root mean square), but the 24 of a metal on a carbide, nitride or boride, mostly measured as liquid drops and then raised by 28% (the median by which the solid metals' calculated surface energies exceed their liquids' measured surface tensions), were 1.3 J/m² too high on average, and their differences hardly beat predicting none (1.15 against 1.26 J/m²). The work functions of 41 faces, nearly all of elements, were 0.31 eV off, and 0.11 eV too low on average. Works between other compounds, and the distance, are unchecked. About a fifth of the library was added after this comparison: most of its magnets, ordered alloys and semimetals, every crystal of over 24 atoms, and those with Pr, Nd or a noble gas.", "properties": {"work of separation": {"bar": "missed, with an error in a change of 1.18 J/m², against a bar of 0.45 and 1.44 for predicting no change", "least_change_taken_as_resolved": "1.45 J/m²"}, "contact potential": {"bar": "missed, with an error in a change of 0.41 eV, against a bar of 0.30 and 0.82 for predicting no change", "least_change_taken_as_resolved": "0.45 eV"}}}, "warnings": ["Nothing tests how far the two crystals would react in time, or whether this interface could be grown. Other faces, endings or oxygen contents can give very different values."], "caution": "Some of these results are doubtful; see the notes after them.", "substrate": {"formula": "Ir", "space_group": "Fm-3m", "lattice_lengths_A": [3.833, 3.833, 3.833], "face": "(111)", "cells_in_the_ending": 1, "outer_planes_before_relaxing": "Ir, Ir at 2.2 Å", "bare_work_function_eV": 5.63}, "film": {"formula": "CuAl", "space_group": "C2/m", "lattice_lengths_A": [11.932, 4.062, 6.834], "face": "(10-1)", "cells_in_the_ending": 1, "outer_planes_before_relaxing": "Al, CuAl at 0.9 Å, Al at 1.3 Å, Cu₃Al at 2.1 Å", "on_the_relaxed_bare_face": "each element's outermost atom lies at a depth of 0.0 Å for Al and 0.8 Å for Cu", "note": "The lattice lengths are the unstrained crystal's, and the bare levels the strained film's.", "bare_work_function_eV": 4.34}, "fit": "2 cells of CuAl(10-1) on 12 of Ir(111), with [010] along [01-1], in 76.3 Å² and 152 atoms; the film is strained by +0.1% and −4.2% in the plane and +1.6% along its normal", "values": {"work_of_separation_J_per_m2": 4.43, "shortest_distance_across_A": 2.4, "contact_potential_eV": -1.29}, "standard_errors": {}, "definitions": {"work_of_separation_J_per_m2": "The energy to part the interface into two relaxed slabs, with the film still strained.", "shortest_distance_across_A": "The shortest distance between an atom of the substrate and one of the film.", "contact_potential_eV": "The film's work function less the substrate's, on the bare faces that join."}, "search": ["the learned potential PET-MAD, with D3's dispersion, relaxed 48 placings of 3 pairs of endings, and has a work of separation of 4.68 J/m² for this one", "CuAl ends, before relaxing and in one cell of its face, in Al, CuAl at 0.9 Å, Al at 1.3 Å, Cu₃Al at 2.1 Å"], "other_endings": ["in the same DFT with CuAl ending in CuAl, Al at 0.5 Å, Cu₃Al at 1.3 Å, Al at 2.1 Å, which ranks 0.40 J/m² behind: contact potential −1.17 eV and work of separation 3.99 J/m², with a bare work function of 4.46 eV for CuAl and Al–Ir nearest across (its joined cell's furthest atom, of Al, moved 0.86 Å)", "in the same DFT with CuAl ending in Cu, Al at 0.3 Å, Cu₃Al at 1.1 Å, Al at 1.9 Å, which ranks 0.89 J/m² behind: contact potential −1.34 eV and work of separation 3.53 J/m², with a bare work function of 4.29 eV for CuAl and Cu–Ir nearest across (its joined cell's furthest atom, of Al, moved 0.81 Å)"], "bonding": "shortest distance across 2.40 Å (Al–Ir, the film's atom first); contacts within 1.17 times their covalent radii and 0.7 Å of both atoms' shortest: Al–Ir 31.4 per nm² at 2.40–2.91 Å, Cu–Ir 13.1 per nm² at 2.52–3.00 Å", "structure": {"cell_A": [[-4.065, -7.041, 0.0], [8.13, -4.694, 0.0], [0.0, 0.0, 40.32]], "symbols": "Ir Ir Ir Ir Ir Ir Ir Ir Ir Ir Ir Ir Ir Ir Ir Ir Ir Ir Ir Ir Ir Ir Ir Ir Ir Ir Ir Ir Ir Ir Ir Ir Ir Ir Ir Ir Ir Ir Ir Ir Ir Ir Ir Ir Ir Ir Ir Ir Ir Ir Ir Ir Ir Ir Ir Ir Ir Ir Ir Ir Ir Ir Ir Ir Ir Ir Ir Ir Ir Ir Ir Ir Cu Al Cu Cu Al Cu Al Cu Al Al Cu Al Cu Cu Al Cu Al Cu Al Al Cu Al Cu Cu Al Cu Al Cu Al Al Cu Al Cu Cu Al Cu Al Cu Al Al Cu Al Cu Cu Al Cu Al Cu Al Al Cu Al Cu Cu Al Cu Al Cu Al Al Cu Al Cu Cu Al Cu Al Cu Al Al Cu Al Cu Cu Al Cu Al Cu Al Al", "substrate_atoms": 72, "positions_from_the_learned_potential_A": [[0.0, -6.26, 7.34], [-1.35, -5.48, 9.51], [-1.36, -7.04, 11.71], [0.0, -6.26, 13.95], [-1.36, -5.47, 16.1], [-1.36, -7.07, 18.26], [-1.35, -3.91, 7.34], [5.42, -7.82, 9.51], [-2.71, -4.69, 11.71], [-1.34, -3.9, 13.94], [5.42, -7.8, 16.12], [5.38, -9.35, 18.33], [4.07, -8.61, 7.34], [2.71, -7.82, 9.51], [2.71, -9.39, 11.71], [4.06, -8.6, 13.94], [2.69, -7.8, 16.13], [2.68, -9.36, 18.29], [2.71, -6.26, 7.34], [1.36, -5.48, 9.51], [1.36, -7.04, 11.71], [2.71, -6.25, 13.93], [1.37, -5.5, 16.15], [1.36, -7.04, 18.91], [1.36, -3.91, 7.34], [0.0, -3.13, 9.51], [0.0, -4.69, 11.71], [1.36, -3.91, 13.95], [0.02, -3.1, 16.14], [0.02, -4.67, 18.26], [0.0, -1.57, 7.34], [6.78, -5.48, 9.51], [-1.36, -2.35, 11.71], [-0.0, -1.56, 13.93], [6.76, -5.47, 16.15], [-1.33, -2.33, 18.36], [5.42, -6.26, 7.34], [4.07, -5.48, 9.51], [4.07, -7.04, 11.71], [5.42, -6.25, 13.93], [4.08, -5.47, 16.15], [4.05, -7.03, 18.3], [4.07, -3.91, 7.34], [2.71, -3.13, 9.51], [2.71, -4.69, 11.71], [4.06, -3.91, 13.96], [2.7, -3.13, 16.22], [2.74, -4.7, 18.38], [-1.35, -8.61, 7.34], [-2.71, -7.82, 9.51], [1.36, -2.35, 11.71], [2.72, -1.57, 13.95], [1.35, -0.81, 16.14], [1.37, -2.35, 18.81], [-2.71, -6.26, 7.34], [4.07, -10.17, 9.51], [0.0, 0.0, 11.71], [-2.71, -6.27, 13.94], [4.05, -10.18, 16.12], [-0.0, -0.04, 18.33], [2.71, -10.95, 7.34], [1.36, -10.17, 9.51], [5.42, -4.69, 11.71], [6.77, -3.91, 13.94], [5.42, -3.15, 16.14], [5.44, -4.71, 18.93], [1.36, -8.61, 7.34], [0.0, -7.82, 9.51], [4.07, -2.35, 11.71], [1.35, -8.61, 13.94], [0.02, -7.82, 16.15], [4.09, -2.38, 18.38], [6.78, -5.46, 32.98], [4.66, -4.23, 32.57], [4.73, -6.62, 32.15], [0.61, -8.94, 31.89], [-1.36, -3.1, 32.3], [0.56, -4.21, 31.64], [2.62, -3.05, 31.23], [0.45, -1.8, 31.07], [6.5, -5.3, 30.6], [3.95, -6.17, 29.89], [1.76, -4.9, 29.6], [-0.54, -3.57, 29.49], [1.64, -2.48, 28.75], [-0.42, -1.3, 28.55], [3.64, -3.64, 28.6], [5.62, -4.79, 28.38], [3.68, -10.71, 27.73], [1.48, -9.44, 27.46], [-0.7, -8.17, 27.26], [0.84, -2.04, 26.45], [6.8, -5.46, 26.25], [4.59, -4.19, 25.98], [2.63, -10.12, 25.25], [0.56, -8.92, 25.14], [-3.54, -6.6, 25.04], [-1.51, -7.72, 25.01], [2.71, -3.09, 24.19], [0.49, -1.83, 24.01], [6.34, -5.4, 23.78], [1.54, -9.72, 23.02], [1.75, -4.83, 22.72], [-0.59, -3.42, 22.5], [1.62, -2.49, 21.75], [3.59, -10.77, 22.62], [3.62, -3.67, 20.64], [5.66, -4.87, 21.51], [3.9, -10.27, 20.25], [1.53, -9.35, 20.56], [-0.86, -8.12, 20.34], [-0.29, -1.34, 20.49], [4.75, -8.98, 32.98], [2.63, -7.75, 32.57], [2.69, -10.14, 32.15], [2.65, -5.42, 31.89], [-3.39, -6.62, 32.3], [-1.47, -7.74, 31.64], [0.59, -6.58, 31.23], [-1.58, -5.32, 31.07], [4.47, -8.82, 30.6], [1.92, -9.69, 29.89], [-0.27, -8.43, 29.6], [-2.57, -7.1, 29.49], [-0.4, -6.0, 28.75], [-2.45, -4.82, 28.55], [1.61, -7.16, 28.6], [3.59, -8.31, 28.38], [5.71, -7.19, 27.73], [3.51, -5.92, 27.46], [1.34, -4.65, 27.26], [-1.2, -5.56, 26.45], [4.77, -8.98, 26.25], [2.56, -7.71, 25.98], [4.68, -6.58, 25.3], [2.63, -5.38, 25.1], [-1.43, -3.02, 25.13], [0.56, -4.2, 25.01], [0.66, -6.6, 24.32], [-1.63, -5.26, 24.17], [4.27, -8.65, 23.93], [3.88, -6.09, 22.95], [-0.36, -8.37, 22.73], [-2.46, -7.18, 22.52], [-0.39, -5.9, 22.19], [-2.56, -4.73, 21.98], [1.47, -7.1, 21.47], [3.47, -8.3, 21.74], [5.48, -7.5, 20.39], [3.44, -6.06, 20.55], [1.16, -4.56, 20.36], [-1.35, -5.47, 20.09]], "relaxed_positions_A": [[0.0, -6.26, 7.34], [-1.35, -5.48, 9.51], [-1.36, -7.04, 11.71], [0.01, -6.26, 13.93], [-1.36, -5.47, 16.08], [-1.35, -7.08, 18.26], [-1.35, -3.91, 7.34], [5.42, -7.82, 9.51], [-2.71, -4.69, 11.71], [-1.34, -3.9, 13.92], [5.42, -7.81, 16.11], [5.4, -9.37, 18.32], [4.07, -8.61, 7.34], [2.71, -7.82, 9.51], [2.71, -9.39, 11.71], [4.06, -8.6, 13.92], [2.7, -7.81, 16.12], [2.7, -9.37, 18.29], [2.71, -6.26, 7.34], [1.36, -5.48, 9.51], [1.36, -7.04, 11.71], [2.72, -6.25, 13.92], [1.37, -5.5, 16.13], [1.35, -7.04, 18.86], [1.36, -3.91, 7.34], [0.0, -3.13, 9.51], [0.0, -4.69, 11.71], [1.37, -3.91, 13.94], [0.02, -3.12, 16.12], [0.03, -4.68, 18.26], [0.0, -1.57, 7.34], [6.78, -5.48, 9.51], [-1.36, -2.35, 11.71], [-0.01, -1.56, 13.92], [6.76, -5.47, 16.14], [-1.32, -2.35, 18.34], [5.42, -6.26, 7.34], [4.07, -5.48, 9.51], [4.07, -7.04, 11.71], [5.42, -6.26, 13.92], [4.08, -5.48, 16.14], [4.07, -7.05, 18.3], [4.07, -3.91, 7.34], [2.71, -3.13, 9.51], [2.71, -4.69, 11.71], [4.06, -3.91, 13.95], [2.71, -3.13, 16.19], [2.75, -4.72, 18.37], [-1.35, -8.61, 7.34], [-2.71, -7.82, 9.51], [1.36, -2.35, 11.71], [2.72, -1.57, 13.93], [1.36, -0.8, 16.11], [1.38, -2.36, 18.74], [-2.71, -6.26, 7.34], [4.07, -10.17, 9.51], [0.0, 0.0, 11.71], [-2.71, -6.27, 13.92], [4.06, -10.18, 16.11], [0.02, -0.04, 18.32], [2.71, -10.95, 7.34], [1.36, -10.17, 9.51], [5.42, -4.69, 11.71], [6.78, -3.91, 13.92], [5.44, -3.14, 16.14], [5.45, -4.71, 18.81], [1.36, -8.61, 7.34], [0.0, -7.82, 9.51], [4.07, -2.35, 11.71], [1.35, -8.62, 13.92], [0.02, -7.82, 16.13], [4.11, -2.38, 18.37], [6.79, -5.47, 32.99], [4.66, -4.24, 32.58], [4.73, -6.62, 32.17], [0.62, -8.95, 31.91], [-1.36, -3.11, 32.32], [0.57, -4.22, 31.66], [2.63, -3.06, 31.24], [0.45, -1.81, 31.09], [6.51, -5.31, 30.62], [3.96, -6.18, 29.91], [1.77, -4.91, 29.61], [-0.53, -3.58, 29.5], [1.64, -2.49, 28.76], [-0.41, -1.31, 28.56], [3.64, -3.65, 28.62], [5.63, -4.8, 28.4], [3.69, -10.72, 27.75], [1.48, -9.45, 27.48], [-0.69, -8.18, 27.27], [0.84, -2.05, 26.47], [6.8, -5.47, 26.26], [4.6, -4.2, 26.0], [2.62, -10.12, 25.24], [0.55, -8.92, 25.15], [-3.54, -6.6, 25.07], [-1.51, -7.73, 25.03], [2.69, -3.09, 24.21], [0.48, -1.84, 24.0], [6.34, -5.38, 23.78], [1.57, -9.66, 23.01], [1.75, -4.82, 22.75], [-0.6, -3.42, 22.5], [1.61, -2.49, 21.73], [3.59, -10.78, 22.62], [3.62, -3.67, 20.62], [5.66, -4.87, 21.45], [3.92, -10.31, 20.26], [1.55, -9.41, 20.55], [-0.87, -8.13, 20.35], [-0.29, -1.34, 20.48], [4.76, -8.99, 32.99], [2.63, -7.76, 32.58], [2.7, -10.15, 32.17], [2.65, -5.43, 31.91], [-3.39, -6.63, 32.32], [-1.46, -7.75, 31.66], [0.59, -6.59, 31.24], [-1.58, -5.33, 31.09], [4.47, -8.83, 30.62], [1.92, -9.7, 29.91], [-0.27, -8.44, 29.61], [-2.56, -7.11, 29.5], [-0.39, -6.01, 28.76], [-2.45, -4.83, 28.56], [1.61, -7.17, 28.62], [3.6, -8.32, 28.4], [5.72, -7.2, 27.75], [3.51, -5.93, 27.48], [1.34, -4.66, 27.27], [-1.19, -5.57, 26.47], [4.77, -8.99, 26.26], [2.56, -7.72, 26.0], [4.67, -6.58, 25.28], [2.62, -5.38, 25.12], [-1.43, -3.02, 25.15], [0.56, -4.2, 25.03], [0.65, -6.6, 24.33], [-1.62, -5.27, 24.18], [4.27, -8.66, 23.94], [3.86, -6.09, 22.95], [-0.37, -8.38, 22.76], [-2.47, -7.2, 22.52], [-0.38, -5.91, 22.21], [-2.56, -4.75, 21.98], [1.47, -7.11, 21.43], [3.47, -8.31, 21.72], [5.51, -7.48, 20.42], [3.47, -6.06, 20.54], [1.17, -4.56, 20.37], [-1.32, -5.49, 20.1]], "largest_force_eV_per_A": 0.055}, "notes_on_the_results": {"warnings": ["The joined cell has rearranged, moving an atom of Cu in CuAl by 2.5 Å, and another search could end elsewhere.", "Alone, the slab of CuAl has rearranged, moving an atom of Al by 1.4 Å. Its bare levels are that slab's, and the work is measured against it."]}, "run_times": ["structure search with the learned potential PET-MAD and D3 (152 atoms): 350 s on 16 vCPUs (AMD EPYC).", "r²SCAN+rVV10 relaxation of a slab in our DFT code, 7 runs (72 to 152 atoms): 25 to 692 s each on 16 vCPUs (AMD EPYC, Intel Xeon).", "r²SCAN+rVV10 single point of a slab in our DFT code, 3 runs (152 atoms): 287 to 300 s each on 60 vCPUs (AMD EPYC).", "r²SCAN+rVV10 single point of a slab in our DFT code, 4 runs (72 to 80 atoms): 53 to 169 s each on 16 vCPUs (Intel Xeon)."]}